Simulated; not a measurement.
{"series": "dissociative adsorption, as the site's atoms change (reaction: Si₂H₆(g) → Si₂H₅* + H*; crystal: Si; face: (001)-2×1; cover of the other sites: none; site: the two atoms of one dimer)", "what_changes": "the site's atoms", "about": "These values are gathered from the members' own records, and the series may have further members that aren't given here. A pair of members is compared in the methods that have both. The methods disagree on it if two put it in opposite orders, each by more than any stated margin, and it's otherwise too close to tell if one is within that margin. Signs are counted likewise. A percentage is null where the mean size is within the margin. Agreement between methods doesn't show that they're right.", "quantities": [{"quantity": "the barrier from the lowest earlier minimum on the surface to the saddle, in eV", "methods_and_checks": ["Plane-wave PAW DFT on slabs in the DFT code, with no zero-point terms. A learned potential proposed the structures, r²SCAN+rVV10 converged them, and any other method is a single point on those. This sort of step missed our check against measurements. Against 3 measured activation energies of hydrides' and HCl's sticking on Si(001) and Ge(001), with zero-point terms added and the lowest of our mechanisms for each, r²SCAN+rVV10 was off by 0.33 eV on average (98% of their mean size), and too low in each. On the same structures the error was 0.26 eV (77%) in HSE06-D3(BJ), 0.21 eV (62%) in rev-vdW-DF2, 0.19 eV (57%) in RPBE. An apparent activation energy of sticking is only a rough measure of the saddle's energy from the gas. RPBE has no dispersion term, so can put a state that dispersion binds, as it does a large adsorbed molecule, far too high. The methods' agreement is therefore also counted without it."], "members": [{"member": "at the two atoms of one dimer (bare Ge and bare Ge)", "r²SCAN+rVV10": 0.51, "HSE06-D3(BJ)": 0.62, "rev-vdW-DF2": 0.63, "RPBE": 0.5}, {"member": "at the two atoms of one dimer (bare Si and bare As)", "note": "Its value was withheld."}, {"member": "at the two atoms of one dimer (bare Si and bare C)", "note": "Its own record lists a doubt. Its reaction energy is for the product in which Si₂H₅ goes to the Si atom and H to the C atom, and its other values are for a path on which Si₂H₅ goes to the C atom and H to the Si atom.", "r²SCAN+rVV10": 0.09, "HSE06-D3(BJ)": 0.05, "rev-vdW-DF2": 0.1, "RPBE": 0.16}, {"member": "at the two atoms of one dimer (bare Si and bare Ga)", "note": "Its own record lists a doubt. The program warned of one of its states in HSE06-D3(BJ).", "r²SCAN+rVV10": 0.43, "HSE06-D3(BJ)": 0.5, "rev-vdW-DF2": 0.42, "RPBE": 0.45}, {"member": "at the two atoms of one dimer (bare Si and bare Ge)", "r²SCAN+rVV10": 0.3, "HSE06-D3(BJ)": 0.4, "rev-vdW-DF2": 0.42, "RPBE": 0.34}, {"member": "at the two atoms of one dimer (bare Si and bare P)", "note": "Its own record lists a doubt. The program warned of one of its states in HSE06-D3(BJ).", "r²SCAN+rVV10": 0.55, "HSE06-D3(BJ)": 0.6, "rev-vdW-DF2": 0.49, "RPBE": 0.45}, {"member": "at the two atoms of one dimer (bare Si and bare Sb)", "note": "Only a part of the step has a saddle."}, {"member": "at the two atoms of one dimer (bare Si and bare Si)", "r²SCAN+rVV10": 0.17, "HSE06-D3(BJ)": 0.23, "rev-vdW-DF2": 0.26, "RPBE": 0.18}, {"member": "at the two atoms of one dimer (bare Si and bare Sn)", "note": "Its own record says why its value may be off, so it's left out here."}], "agreement": {"margin": 0.03, "all methods but RPBE": {"on_each_member's_sign": {"agree": 6, "disagree": 0}, "on_each_pair's_order": {"agree": 13, "disagree": 1, "too_close_to_tell": 1}}, "all methods": {"on_each_member's_sign": {"agree": 6, "disagree": 0}, "on_each_pair's_order": {"agree": 11, "disagree": 1, "too_close_to_tell": 3}}, "HSE06-D3(BJ) against r²SCAN+rVV10": {"on_each_member's_sign": {"agree": 6, "disagree": 0}, "on_each_pair's_order": {"agree": 14, "disagree": 0, "too_close_to_tell": 1}, "mean_difference": 0.0583, "mean_absolute_difference_as_percent_of_the_mean_size": 21.0, "mean_absolute_difference_in_changes_between_members_as_percent_of_their_mean_size": 26.4}, "rev-vdW-DF2 against r²SCAN+rVV10": {"on_each_member's_sign": {"agree": 6, "disagree": 0}, "on_each_pair's_order": {"agree": 13, "disagree": 1, "too_close_to_tell": 1}, "mean_difference": 0.045, "mean_absolute_difference_as_percent_of_the_mean_size": 20.0, "mean_absolute_difference_in_changes_between_members_as_percent_of_their_mean_size": 39.7}, "RPBE against r²SCAN+rVV10": {"on_each_member's_sign": {"agree": 6, "disagree": 0}, "on_each_pair's_order": {"agree": 12, "disagree": 1, "too_close_to_tell": 2}, "mean_difference": 0.005, "mean_absolute_difference_as_percent_of_the_mean_size": 12.2, "mean_absolute_difference_in_changes_between_members_as_percent_of_their_mean_size": 29.3}}}, {"quantity": "the largest rise on the whole way from the reactants to the products, any desorption included, in eV", "methods_and_checks": ["Plane-wave PAW DFT on slabs in the DFT code, with no zero-point terms. A learned potential proposed the structures, r²SCAN+rVV10 converged them, and any other method is a single point on those. This sort of step missed our check against measurements. Against 3 measured activation energies of hydrides' and HCl's sticking on Si(001) and Ge(001), with zero-point terms added and the lowest of our mechanisms for each, r²SCAN+rVV10 was off by 0.33 eV on average (98% of their mean size), and too low in each. On the same structures the error was 0.26 eV (77%) in HSE06-D3(BJ), 0.21 eV (62%) in rev-vdW-DF2, 0.19 eV (57%) in RPBE. An apparent activation energy of sticking is only a rough measure of the saddle's energy from the gas. RPBE has no dispersion term, so can put a state that dispersion binds, as it does a large adsorbed molecule, far too high. The methods' agreement is therefore also counted without it."], "members": [{"member": "at the two atoms of one dimer (bare Ge and bare Ge)", "r²SCAN+rVV10": 0.51, "HSE06-D3(BJ)": 0.62, "rev-vdW-DF2": 0.63, "RPBE": 0.65}, {"member": "at the two atoms of one dimer (bare Si and bare As)", "note": "Its value was withheld."}, {"member": "at the two atoms of one dimer (bare Si and bare C)", "note": "Its own record lists a doubt. Its reaction energy is for the product in which Si₂H₅ goes to the Si atom and H to the C atom, and its other values are for a path on which Si₂H₅ goes to the C atom and H to the Si atom.", "r²SCAN+rVV10": 0.09, "HSE06-D3(BJ)": 0.05, "rev-vdW-DF2": 0.1, "RPBE": 0.38}, {"member": "at the two atoms of one dimer (bare Si and bare Ga)", "note": "Its own record lists a doubt. The program warned of one of its states in HSE06-D3(BJ).", "r²SCAN+rVV10": 0.43, "HSE06-D3(BJ)": 0.5, "rev-vdW-DF2": 0.42, "RPBE": 0.53}, {"member": "at the two atoms of one dimer (bare Si and bare Ge)", "r²SCAN+rVV10": 0.3, "HSE06-D3(BJ)": 0.4, "rev-vdW-DF2": 0.42, "RPBE": 0.45}, {"member": "at the two atoms of one dimer (bare Si and bare P)", "note": "Its own record lists a doubt. The program warned of one of its states in HSE06-D3(BJ).", "r²SCAN+rVV10": 0.55, "HSE06-D3(BJ)": 0.6, "rev-vdW-DF2": 0.49, "RPBE": 0.57}, {"member": "at the two atoms of one dimer (bare Si and bare Sb)", "note": "Only a part of the step has a saddle."}, {"member": "at the two atoms of one dimer (bare Si and bare Si)", "r²SCAN+rVV10": 0.17, "HSE06-D3(BJ)": 0.23, "rev-vdW-DF2": 0.26, "RPBE": 0.31}, {"member": "at the two atoms of one dimer (bare Si and bare Sn)", "note": "Its own record says why its value may be off, so it's left out here."}], "agreement": {"margin": 0.03, "all methods but RPBE": {"on_each_member's_sign": {"agree": 6, "disagree": 0}, "on_each_pair's_order": {"agree": 13, "disagree": 1, "too_close_to_tell": 1}}, "all methods": {"on_each_member's_sign": {"agree": 6, "disagree": 0}, "on_each_pair's_order": {"agree": 12, "disagree": 2, "too_close_to_tell": 1}}, "HSE06-D3(BJ) against r²SCAN+rVV10": {"on_each_member's_sign": {"agree": 6, "disagree": 0}, "on_each_pair's_order": {"agree": 14, "disagree": 0, "too_close_to_tell": 1}, "mean_difference": 0.0583, "mean_absolute_difference_as_percent_of_the_mean_size": 21.0, "mean_absolute_difference_in_changes_between_members_as_percent_of_their_mean_size": 26.4}, "rev-vdW-DF2 against r²SCAN+rVV10": {"on_each_member's_sign": {"agree": 6, "disagree": 0}, "on_each_pair's_order": {"agree": 13, "disagree": 1, "too_close_to_tell": 1}, "mean_difference": 0.045, "mean_absolute_difference_as_percent_of_the_mean_size": 20.0, "mean_absolute_difference_in_changes_between_members_as_percent_of_their_mean_size": 39.7}, "RPBE against r²SCAN+rVV10": {"on_each_member's_sign": {"agree": 6, "disagree": 0}, "on_each_pair's_order": {"agree": 13, "disagree": 2}, "mean_difference": 0.14, "mean_absolute_difference_as_percent_of_the_mean_size": 41.0, "mean_absolute_difference_in_changes_between_members_as_percent_of_their_mean_size": 43.5}}}, {"quantity": "the saddle's energy from the gas, in eV", "methods_and_checks": ["Plane-wave PAW DFT on slabs in the DFT code, with no zero-point terms. A learned potential proposed the structures, r²SCAN+rVV10 converged them, and any other method is a single point on those. This sort of step missed our check against measurements. Against 3 measured activation energies of hydrides' and HCl's sticking on Si(001) and Ge(001), with zero-point terms added and the lowest of our mechanisms for each, r²SCAN+rVV10 was off by 0.33 eV on average (98% of their mean size), and too low in each. On the same structures the error was 0.26 eV (77%) in HSE06-D3(BJ), 0.21 eV (62%) in rev-vdW-DF2, 0.19 eV (57%) in RPBE. An apparent activation energy of sticking is only a rough measure of the saddle's energy from the gas. RPBE has no dispersion term, so can put a state that dispersion binds, as it does a large adsorbed molecule, far too high. The methods' agreement is therefore also counted without it."], "members": [{"member": "at the two atoms of one dimer (bare Ge and bare Ge)", "r²SCAN+rVV10": -0.1, "HSE06-D3(BJ)": -0.19, "rev-vdW-DF2": 0.05, "RPBE": 0.65}, {"member": "at the two atoms of one dimer (bare Si and bare As)", "note": "Its value was withheld."}, {"member": "at the two atoms of one dimer (bare Si and bare C)", "note": "Its own record lists a doubt. Its reaction energy is for the product in which Si₂H₅ goes to the Si atom and H to the C atom, and its other values are for a path on which Si₂H₅ goes to the C atom and H to the Si atom.", "r²SCAN+rVV10": -0.37, "HSE06-D3(BJ)": -0.64, "rev-vdW-DF2": -0.31, "RPBE": 0.38}, {"member": "at the two atoms of one dimer (bare Si and bare Ga)", "note": "Its own record lists a doubt. The program warned of one of its states in HSE06-D3(BJ).", "r²SCAN+rVV10": -0.14, "HSE06-D3(BJ)": -0.23, "rev-vdW-DF2": -0.12, "RPBE": 0.53}, {"member": "at the two atoms of one dimer (bare Si and bare Ge)", "r²SCAN+rVV10": -0.38, "HSE06-D3(BJ)": -0.48, "rev-vdW-DF2": -0.23, "RPBE": 0.45}, {"member": "at the two atoms of one dimer (bare Si and bare P)", "note": "Its own record lists a doubt. The program warned of one of its states in HSE06-D3(BJ).", "r²SCAN+rVV10": -0.01, "HSE06-D3(BJ)": -0.14, "rev-vdW-DF2": -0.05, "RPBE": 0.57}, {"member": "at the two atoms of one dimer (bare Si and bare Sb)", "note": "Only a part of the step has a saddle."}, {"member": "at the two atoms of one dimer (bare Si and bare Si)", "r²SCAN+rVV10": -0.46, "HSE06-D3(BJ)": -0.6, "rev-vdW-DF2": -0.35, "RPBE": 0.31}, {"member": "at the two atoms of one dimer (bare Si and bare Sn)", "note": "Its own record says why its value may be off, so it's left out here."}], "agreement": {"margin": 0.03, "all methods but RPBE": {"on_each_member's_sign": {"agree": 4, "disagree": 1, "too_close_to_tell": 1}, "on_each_pair's_order": {"agree": 12, "disagree": 2, "too_close_to_tell": 1}}, "all methods": {"on_each_member's_sign": {"agree": 0, "disagree": 6}, "on_each_pair's_order": {"agree": 12, "disagree": 2, "too_close_to_tell": 1}}, "HSE06-D3(BJ) against r²SCAN+rVV10": {"on_each_member's_sign": {"agree": 5, "disagree": 0, "too_close_to_tell": 1}, "on_each_pair's_order": {"agree": 13, "disagree": 1, "too_close_to_tell": 1}, "mean_difference": -0.137, "mean_absolute_difference_as_percent_of_the_mean_size": 56.2, "mean_absolute_difference_in_changes_between_members_as_percent_of_their_mean_size": 32.5}, "rev-vdW-DF2 against r²SCAN+rVV10": {"on_each_member's_sign": {"agree": 4, "disagree": 1, "too_close_to_tell": 1}, "on_each_pair's_order": {"agree": 13, "disagree": 1, "too_close_to_tell": 1}, "mean_difference": 0.075, "mean_absolute_difference_as_percent_of_the_mean_size": 36.3, "mean_absolute_difference_in_changes_between_members_as_percent_of_their_mean_size": 41.9}, "RPBE against r²SCAN+rVV10": {"on_each_member's_sign": {"agree": 0, "disagree": 5, "too_close_to_tell": 1}, "on_each_pair's_order": {"agree": 13, "disagree": 1, "too_close_to_tell": 1}, "mean_difference": 0.725, "mean_absolute_difference_as_percent_of_the_mean_size": 297.9, "mean_absolute_difference_in_changes_between_members_as_percent_of_their_mean_size": 46.7}}}, {"quantity": "the adsorption energy, in eV", "methods_and_checks": ["Plane-wave PAW DFT on slabs in the DFT code, with no zero-point terms. A learned potential proposed the structures, r²SCAN+rVV10 converged them, and any other method is a single point on those. This sort of step missed our check against measurements. Against 3 measured activation energies of hydrides' and HCl's sticking on Si(001) and Ge(001), with zero-point terms added and the lowest of our mechanisms for each, r²SCAN+rVV10 was off by 0.33 eV on average (98% of their mean size), and too low in each. On the same structures the error was 0.26 eV (77%) in HSE06-D3(BJ), 0.21 eV (62%) in rev-vdW-DF2, 0.19 eV (57%) in RPBE. An apparent activation energy of sticking is only a rough measure of the saddle's energy from the gas. RPBE has no dispersion term, so can put a state that dispersion binds, as it does a large adsorbed molecule, far too high. The methods' agreement is therefore also counted without it."], "members": [{"member": "at the two atoms of one dimer (bare Ge and bare Ge)", "r²SCAN+rVV10": -0.61, "HSE06-D3(BJ)": -0.8, "rev-vdW-DF2": -0.58, "RPBE": 0.15}, {"member": "at the two atoms of one dimer (bare Si and bare As)", "note": "Its own record lists a doubt. Its reaction energy is for the product in which Si₂H₅ goes to the As atom and H to the Si atom, and its other values are for a path on which Si₂H₅ goes to the Si atom and H to the As atom.", "r²SCAN+rVV10": -0.65, "HSE06-D3(BJ)": -0.85, "rev-vdW-DF2": -0.62, "RPBE": 0.13}, {"member": "at the two atoms of one dimer (bare Si and bare C)", "note": "Its own record lists a doubt. Its reaction energy is for the product in which Si₂H₅ goes to the Si atom and H to the C atom, and its other values are for a path on which Si₂H₅ goes to the C atom and H to the Si atom.", "r²SCAN+rVV10": -0.45, "HSE06-D3(BJ)": -0.68, "rev-vdW-DF2": -0.42, "RPBE": 0.21}, {"member": "at the two atoms of one dimer (bare Si and bare Ga)", "note": "Its own record lists a doubt.", "r²SCAN+rVV10": -0.57, "HSE06-D3(BJ)": -0.72, "rev-vdW-DF2": -0.54, "RPBE": 0.08}, {"member": "at the two atoms of one dimer (bare Si and bare Ge)", "r²SCAN+rVV10": -0.69, "HSE06-D3(BJ)": -0.88, "rev-vdW-DF2": -0.65, "RPBE": 0.11}, {"member": "at the two atoms of one dimer (bare Si and bare P)", "note": "Its own record lists a doubt.", "r²SCAN+rVV10": -0.56, "HSE06-D3(BJ)": -0.74, "rev-vdW-DF2": -0.54, "RPBE": 0.12}, {"member": "at the two atoms of one dimer (bare Si and bare Sb)", "note": "Its own record lists a doubt.", "r²SCAN+rVV10": -0.63, "HSE06-D3(BJ)": -0.83, "rev-vdW-DF2": -0.6, "RPBE": 0.14}, {"member": "at the two atoms of one dimer (bare Si and bare Si)", "r²SCAN+rVV10": -0.63, "HSE06-D3(BJ)": -0.83, "rev-vdW-DF2": -0.61, "RPBE": 0.14}, {"member": "at the two atoms of one dimer (bare Si and bare Sn)", "note": "Its own record lists a doubt. Its reaction energy is for the product in which Si₂H₅ goes to the Sn atom and H to the Si atom, and its other values are for a path on which Si₂H₅ goes to the Si atom and H to the Sn atom.", "r²SCAN+rVV10": -0.68, "HSE06-D3(BJ)": -0.88, "rev-vdW-DF2": -0.64, "RPBE": 0.2}], "agreement": {"margin": 0.03, "all methods but RPBE": {"on_each_member's_sign": {"agree": 9, "disagree": 0}, "on_each_pair's_order": {"agree": 26, "disagree": 0, "too_close_to_tell": 10}}, "all methods": {"on_each_member's_sign": {"agree": 0, "disagree": 9}, "on_each_pair's_order": {"agree": 8, "disagree": 9, "too_close_to_tell": 19}}, "HSE06-D3(BJ) against r²SCAN+rVV10": {"on_each_member's_sign": {"agree": 9, "disagree": 0}, "on_each_pair's_order": {"agree": 27, "disagree": 0, "too_close_to_tell": 9}, "mean_difference": -0.193, "mean_absolute_difference_as_percent_of_the_mean_size": 31.8, "mean_absolute_difference_in_changes_between_members_as_percent_of_their_mean_size": 27.3}, "rev-vdW-DF2 against r²SCAN+rVV10": {"on_each_member's_sign": {"agree": 9, "disagree": 0}, "on_each_pair's_order": {"agree": 26, "disagree": 0, "too_close_to_tell": 10}, "mean_difference": 0.03, "mean_absolute_difference_as_percent_of_the_mean_size": 4.9, "mean_absolute_difference_in_changes_between_members_as_percent_of_their_mean_size": 9.3}, "RPBE against r²SCAN+rVV10": {"on_each_member's_sign": {"agree": 0, "disagree": 9}, "on_each_pair's_order": {"agree": 8, "disagree": 9, "too_close_to_tell": 19}, "mean_difference": 0.75, "mean_absolute_difference_as_percent_of_the_mean_size": 123.4, "mean_absolute_difference_in_changes_between_members_as_percent_of_their_mean_size": 103.3}}}, {"quantity": "the reaction energy, in eV", "methods_and_checks": ["Plane-wave PAW DFT on slabs in the DFT code, with no zero-point terms. A learned potential proposed the structures, r²SCAN+rVV10 converged them, and any other method is a single point on those. This sort of step missed our check against measurements. Against 3 measured activation energies of hydrides' and HCl's sticking on Si(001) and Ge(001), with zero-point terms added and the lowest of our mechanisms for each, r²SCAN+rVV10 was off by 0.33 eV on average (98% of their mean size), and too low in each. On the same structures the error was 0.26 eV (77%) in HSE06-D3(BJ), 0.21 eV (62%) in rev-vdW-DF2, 0.19 eV (57%) in RPBE. An apparent activation energy of sticking is only a rough measure of the saddle's energy from the gas. RPBE has no dispersion term, so can put a state that dispersion binds, as it does a large adsorbed molecule, far too high. The methods' agreement is therefore also counted without it."], "members": [{"member": "at the two atoms of one dimer (bare Ge and bare Ge)", "r²SCAN+rVV10": -1.92, "HSE06-D3(BJ)": -2.08, "rev-vdW-DF2": -1.6, "RPBE": -0.89}, {"member": "at the two atoms of one dimer (bare Si and bare As)", "note": "Its own record lists a doubt. Its reaction energy is for the product in which Si₂H₅ goes to the As atom and H to the Si atom, and its other values are for a path on which Si₂H₅ goes to the Si atom and H to the As atom. The program warned of one of its states in HSE06-D3(BJ).", "r²SCAN+rVV10": -1.46, "HSE06-D3(BJ)": -1.66, "rev-vdW-DF2": -1.37, "RPBE": -0.62}, {"member": "at the two atoms of one dimer (bare Si and bare C)", "note": "Its own record lists a doubt. Its reaction energy is for the product in which Si₂H₅ goes to the Si atom and H to the C atom, and its other values are for a path on which Si₂H₅ goes to the C atom and H to the Si atom.", "r²SCAN+rVV10": -2.64, "HSE06-D3(BJ)": -2.9, "rev-vdW-DF2": -2.44, "RPBE": -1.76}, {"member": "at the two atoms of one dimer (bare Si and bare Ga)", "note": "Its own record lists a doubt.", "r²SCAN+rVV10": -1.9, "HSE06-D3(BJ)": -2.07, "rev-vdW-DF2": -1.69, "RPBE": -1.0}, {"member": "at the two atoms of one dimer (bare Si and bare Ge)", "r²SCAN+rVV10": -2.23, "HSE06-D3(BJ)": -2.38, "rev-vdW-DF2": -1.93, "RPBE": -1.21}, {"member": "at the two atoms of one dimer (bare Si and bare P)", "note": "Its own record lists a doubt. The program warned of one of its states in HSE06-D3(BJ).", "r²SCAN+rVV10": -1.72, "HSE06-D3(BJ)": -1.94, "rev-vdW-DF2": -1.65, "RPBE": -0.87}, {"member": "at the two atoms of one dimer (bare Si and bare Sb)", "note": "Its own record lists a doubt.", "r²SCAN+rVV10": -1.03, "HSE06-D3(BJ)": -1.27, "rev-vdW-DF2": -0.91, "RPBE": -0.26}, {"member": "at the two atoms of one dimer (bare Si and bare Si)", "r²SCAN+rVV10": -2.54, "HSE06-D3(BJ)": -2.69, "rev-vdW-DF2": -2.3, "RPBE": -1.59}, {"member": "at the two atoms of one dimer (bare Si and bare Sn)", "note": "Its own record lists a doubt. Its reaction energy is for the product in which Si₂H₅ goes to the Sn atom and H to the Si atom, and its other values are for a path on which Si₂H₅ goes to the Si atom and H to the Sn atom.", "r²SCAN+rVV10": -1.96, "HSE06-D3(BJ)": -2.09, "rev-vdW-DF2": -1.66, "RPBE": -1.01}], "agreement": {"margin": 0.03, "all methods but RPBE": {"on_each_member's_sign": {"agree": 9, "disagree": 0}, "on_each_pair's_order": {"agree": 31, "disagree": 1, "too_close_to_tell": 4}}, "all methods": {"on_each_member's_sign": {"agree": 9, "disagree": 0}, "on_each_pair's_order": {"agree": 31, "disagree": 1, "too_close_to_tell": 4}}, "HSE06-D3(BJ) against r²SCAN+rVV10": {"on_each_member's_sign": {"agree": 9, "disagree": 0}, "on_each_pair's_order": {"agree": 33, "disagree": 0, "too_close_to_tell": 3}, "mean_difference": -0.187, "mean_absolute_difference_as_percent_of_the_mean_size": 9.7, "mean_absolute_difference_in_changes_between_members_as_percent_of_their_mean_size": 9.0}, "rev-vdW-DF2 against r²SCAN+rVV10": {"on_each_member's_sign": {"agree": 9, "disagree": 0}, "on_each_pair's_order": {"agree": 32, "disagree": 1, "too_close_to_tell": 3}, "mean_difference": 0.206, "mean_absolute_difference_as_percent_of_the_mean_size": 10.6, "mean_absolute_difference_in_changes_between_members_as_percent_of_their_mean_size": 18.9}, "RPBE against r²SCAN+rVV10": {"on_each_member's_sign": {"agree": 9, "disagree": 0}, "on_each_pair's_order": {"agree": 33, "disagree": 0, "too_close_to_tell": 3}, "mean_difference": 0.91, "mean_absolute_difference_as_percent_of_the_mean_size": 47.1, "mean_absolute_difference_in_changes_between_members_as_percent_of_their_mean_size": 17.2}}}]}